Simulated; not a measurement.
{"property": "capture of carriers at a defect's level", "host": "bixbyite In₂O₃", "formula": "In2O3", "space_group": "Ia-3", "defect": "Ga on a site of In next to a vacancy of In", "symbol": "Ga_In–v_In", "level": "(+1/0)", "lies_on": "site 2 of In's 2 kinds (6 O at a mean 2.19 Å in the crystal) and site 2 of In's 2 kinds (6 O at a mean 2.19 Å in the crystal)", "series": ["Capture at the levels of Ga_In–v_In in bixbyite In₂O₃", "Capture at the (+1/0) level of Ga_In in bixbyite In₂O₃, alone and with a neighbouring defect", "Capture at the (+1/0) level of v_In in bixbyite In₂O₃, alone and with a neighbouring defect"], "method": "Every value is calculated by DFT, and not measured, in our plane-wave PAW DFT code. Each is under its method's name: the screened hybrid HSE06; DD-r²SCAN, which is r²SCAN with a share of 1/ε∞ = 0.232 of unscreened exact exchange; the middle-range hybrid HISS; or plain r²SCAN, whose gap is too narrow. The cell has 160 sites, on r²SCAN's lattice, with one mean-value k-point and smooth cutoffs centred on 510 eV (HSE06 and HISS) and 540 eV (DD-r²SCAN and r²SCAN). Each charge's start came from a search of many sites, shapes and spins in r²SCAN and HSE06, on an earlier build. HSE06 relaxed those starts. To find two states that a downhill path joins, one charge's structure is then given the other charge and relaxed. Each method relaxed both states at those spins, and followed each along the line through the minima, with closed shells kept unpolarised. Lower electronic states were searched for at both minima's structures, and not at the other points. The points take a looser SCF tolerance than the default, which moved a test's energy by under 0.2 meV. Where the carrier leaves its orbital on the defect, the difference of the two curves is extended as a straight line. Levels have Kumagai and Oba's correction (Phys. Rev. B 89, 195205), and count from that method's own band edges. The ions beyond the cell are added, as a second vibration that a point charge displaces, to the relaxation energies, Huang–Rhys factors, light, barriers and cross-sections. Cross-sections follow Alkauskas, Yan and Van de Walle (Phys. Rev. B 90, 075202), on each method's anharmonic curves. All take HSE06's electron–phonon coupling with the bands within 26 meV of the edge, uncorrected for the cell's charge, and a point charge's Sommerfeld factor at HSE06's harmonic mean mass. That analysis is by our own code. There is no spin–orbit coupling, dispersion term, vibrational entropy or narrowing of the gap by vibrations.", "lab_check": {"result": "This kind missed most of the marks that were set before it was compared with measurements. Only its levels passed. The figures are HSE06's, mostly for Si, Ge and GaN, and no gate oxide or silicon nitride was checked.", "levels": "Passed in HSE06 and DD-r²SCAN, and missed in the other two. 55 of 57 were found, and missed by 0.13 eV on average (10% of the gap), and by up to 0.67. DD-r²SCAN's missed by 0.13, HISS's by 0.18 and r²SCAN's by 0.28. Differences within a host missed by 0.14 eV, which is 90% of their mean size, though those over 0.2 eV had the right sign in 93% of pairs. The only three in oxides (Ga₂O₃ and ZnO) were all about 0.4 eV too shallow (34 to 71% of their depth). HSE06's gaps of GaN and AlN are 8% too narrow, and the other hybrids' 5 to 16% too wide. Oxides' gaps may be further off.", "relaxation_energies": "Missed. 20 were too large by 0.17 eV on average (53% of the measured mean), as an offset and not a factor, and the other hybrids' were larger still. In GaN about 0.07 eV of that comes from how the measured ones are defined. Changes within a host were good to 28%, and those over 0.1 eV had the right sign in 96% of pairs. Ten phonon energies were 37% too low, largely as they leave out the ions beyond the cell.", "light": "Missed. All 16 energies were too low, by 0.45 eV on average (17%; DD-r²SCAN's missed by 12% and HISS's by 11%) and by up to 1.3 in ZnO, though changes over 0.2 eV within a host all had the right sign. Ten widths in GaN were within 11% on average, but their order was unreliable.", "cross_sections": "Missed badly. 30 of 44 got a value. The 16 that release under three times their relaxation energy were off by a median factor of 10, and by up to 10⁵. The other 14 were off by a median factor of about 6,000, and by up to 10¹⁰ or more, nearly all too low, as were all 7 at attractive centres.", "barriers": "Missed. The cross-sections' own had a value for only 11, which missed by 0.02 eV on average, or as much as their size. Of the 16 classical barriers on the curves, 8 were under 0.1 eV, and the rest were 0.12 to 2.3 eV. So a high barrier or a small cross-section here doesn't show that the real capture is slow."}, "known_error": "A random sample, of 69 levels of 25 defects, was repeated in HSE06 in a cell about twice as large, at one k-point. In gaps over 2 eV the levels moved by 0.3% of the gap on average, the relaxation energies by 1.5% of their mean and the barriers by 5% of theirs. In narrower gaps those were 1.3%, 7% and 27%, the last mostly in a few cases. Cross-sections typically moved under twofold, but at worst by over 10⁵ (in Ge). By the later, fuller set of those repeats, about one in nine distances between the minima, and one in seven Huang–Rhys factors, moved by 10% or more. Searching 26 crossings in all coordinates changed their barriers by about 20% of their mean, and lowered 5 by over 0.1 eV. In a small cell, VASP's HSE06 repeated 172 sums of the two relaxation energies to 0.3% of their mean in the wider gaps, and to 0.5% in the narrower. In one more it ended in another electronic state, and was 55% higher. A barrier that rests on an extended curve is rough. Searching 61 defects again, with three times the random moves, found a lower state at 7 of their 183 stable charges (4%).", "definitions": "Q is the mass-weighted distance along the straight line from the higher charge's minimum (x = 0) to the lower's (x = 1). A charge's relaxation energy is its energy at the other's structure above its own minimum. Its phonon energy is from the cell's curvature along Q about that minimum, and its Huang–Rhys factor counts the phonons in its relaxation. A barrier on the curves is the least classical energy at which the two states meet, with the carrier at its band's edge. Tunnelling or a crossing off the line can make a real activation energy far lower, and a repulsive centre's field adds to it. Marcus's is (released − λ)²/4λ, for the mean relaxation energy λ, where the two are within twofold. A capture is inverted if it releases more than the final charge's relaxation energy. Light's energies are vertical ones, between the level and that band's edge. They're given where they lie in the gap and both charges keep the carrier on the defect, and don't show that it glows. A width is at half height, for a Gaussian. It takes one vibration along the line for all those in the cell, and so is narrower than they would give wherever soft and stiff ones both take part. A cross-section is for direct capture by many phonons alone, into one final structure, and is the coefficient over √(3kT/m), with the density-of-states mass. It leaves out capture through excited or hydrogen-like states, other vibrations, Auger capture and light, so a real one can be far larger. The carrier is taken to be in its band, though many oxides trap holes by themselves. A host's atom between the sites, with an empty site beside it, has sometimes just swung aside by about 1 Å, with its bonds whole. A small v is a vacancy.", "notes_with_values_in_HSE06_unless_they_name_another_method": ["In this host HSE06 traps a hole with no defect, about 0.12 eV from its band's edge. So a defect binds one only by as much as its level is deeper than that.", "Some of these results are doubtful; see the notes after them."], "band_gap_eV": {"HSE06": 2.6, "DD-r²SCAN": 3.52, "HISS": 3.55, "r²SCAN": 1.67}, "level_above_valence_band_eV": {"HSE06": 0.83, "DD-r²SCAN": 1.41, "HISS": 1.37, "r²SCAN": 0.28}, "distance_between_the_minima_u½Å": {"HSE06": 2.94, "DD-r²SCAN": 3.03, "HISS": 3.1, "r²SCAN": 1.27}, "longest_move_of_an_atom_Å": {"HSE06": 0.17, "DD-r²SCAN": 0.17, "HISS": 0.17, "r²SCAN": 0.05}, "part_of_each_relaxation_energy_from_ions_beyond_the_cell_eV": 0.22, "states": [{"charge": 1, "net_spin_μB": 2, "structure_in_HSE06": "One Ga lies on a 6-fold site of In, with 5 O at 1.90 to 2.13 Å. A 6-fold site of In is empty, 3.52 Å from the Ga. Of the host's other atoms, these have drawn together: O–O from 2.96 to 1.30 Å. Of the host's other atoms, these have drawn apart: In–O from 2.23 to 3.11 Å.", "relaxation_energy_eV": {"HSE06": 0.81, "DD-r²SCAN": 1.07, "HISS": 1.2, "r²SCAN": 0.38}, "phonon_energy_meV": {"HSE06": 27, "DD-r²SCAN": 28, "HISS": 28, "r²SCAN": 30}, "Huang_Rhys_factor": {"HSE06": 25.0, "DD-r²SCAN": 34.0, "HISS": 38.0, "r²SCAN": 8.5}}, {"charge": 0, "net_spin_μB": 1, "structure_in_HSE06": "One Ga lies on a 6-fold site of In, with 5 O at 1.88 to 2.12 Å. A 6-fold site of In is empty, 3.52 Å from the Ga. Of the host's other atoms, these have drawn together: O–O from 2.96 to 1.30 Å. Of the host's other atoms, these have drawn apart: In–O from 2.23 to 3.12 Å.", "relaxation_energy_eV": {"HSE06": 1.11, "DD-r²SCAN": 1.18, "HISS": 1.27, "r²SCAN": 0.44}, "phonon_energy_meV": {"HSE06": 31, "DD-r²SCAN": 31, "HISS": 32, "r²SCAN": 34}, "Huang_Rhys_factor": {"HSE06": 32.0, "DD-r²SCAN": 34.0, "HISS": 36.0, "r²SCAN": 9.6}}], "electron_capture": {"reaction": "Ga_In–v_In(+1) + e⁻ → Ga_In–v_In(0)", "centre": "attractive", "energy_released_eV": {"HSE06": 1.78, "DD-r²SCAN": 2.11, "HISS": 2.17, "r²SCAN": 1.39}, "Marcus's_barrier_eV": {"HSE06": 0.17, "DD-r²SCAN": 0.22, "HISS": 0.18, "r²SCAN": 0.59}, "emitted_light_eV": {"HSE06": 0.66, "DD-r²SCAN": 0.93, "HISS": 0.9, "r²SCAN": 0.95}, "its_width_at_0_K_eV": {"HSE06": 0.48, "DD-r²SCAN": 0.49, "HISS": 0.5, "r²SCAN": 0.36}, "absorbed_light_that_frees_the_carrier_eV": {"HSE06": 2.58, "DD-r²SCAN": 3.18, "HISS": 3.38}, "doubts_on_the_cross_section": "An attractive centre often captures much faster through its hydrogen-like states.", "direct_multiphonon_cross_section_at_300_K_cm²": {"HSE06": 1.3e-15, "DD-r²SCAN": 1.9e-16, "HISS": 2.8e-16, "r²SCAN": 2.1e-18}, "its_range_among_the_hybrids_in_decades": 0.8, "in_HSE06": {"coupling_eV_per_u½Å": 0.064, "coupling_taken_at": "Ga_In–v_In(+1)", "Sommerfeld_factor_at_300_K": 7.3, "coefficient_at_300_K_cm³_per_s": 3.3e-08, "cross_section_cm²": {"150 K": 7.6e-16, "450 K": 1.8e-15}, "its_activation_energy_near_300_K_eV": 0.02}}, "hole_capture": {"reaction": "Ga_In–v_In(0) + h⁺ → Ga_In–v_In(+1)", "centre": "neutral", "energy_released_eV": {"HSE06": 0.83, "DD-r²SCAN": 1.41, "HISS": 1.37, "r²SCAN": 0.28}, "barrier_rests_on_an_extended_curve_in": "HSE06, DD-r²SCAN and HISS", "barrier_on_the_curves_eV": {"HSE06": 0.0, "DD-r²SCAN": 0.04, "HISS": 0.01, "r²SCAN": 0.01}, "Marcus's_barrier_eV": {"HSE06": 0.0, "DD-r²SCAN": 0.02, "HISS": 0.0, "r²SCAN": 0.01}, "emitted_light_eV": {"DD-r²SCAN": 0.34, "HISS": 0.17}, "absorbed_light_that_frees_the_carrier_eV": {"HSE06": 1.94, "DD-r²SCAN": 2.59, "HISS": 2.65, "r²SCAN": 0.72}, "direct_multiphonon_cross_section_at_300_K_cm²": {"HSE06": 3e-15, "DD-r²SCAN": 1.4e-15, "HISS": 2.8e-15, "r²SCAN": 6.9e-16}, "its_range_among_the_hybrids_in_decades": 0.3, "in_HSE06": {"coupling_eV_per_u½Å": 0.0075, "coupling_taken_at": "Ga_In–v_In(+1)", "Sommerfeld_factor_at_300_K": 1.0, "coefficient_at_300_K_cm³_per_s": 1.6e-08, "cross_section_cm²": {"150 K": 5e-15, "450 K": 2.2e-15}, "its_activation_energy_near_300_K_eV": -0.02}}, "agreement_between_methods": {"the_level_lies": {"in the gap's lower half": "HSE06, DD-r²SCAN, HISS and r²SCAN"}, "the_lower_barrier_on_the_curves_is": {"the hole's": "HSE06, DD-r²SCAN, HISS and r²SCAN"}, "the_electron's_capture_is": {"inverted": "HSE06, DD-r²SCAN, HISS and r²SCAN"}, "the_hole's_capture_is": {"inverted": "HSE06, DD-r²SCAN and HISS", "not inverted": "r²SCAN"}, "range_of_λ_among_the_hybrids_as_percent_of_its_mean": 25}, "atoms_in_HSE06": {"orbital_that_takes_the_carrier": "By Löwdin's projections at x = 0.5 and one k-point, which can make like atoms differ, it has 77% on O10 (mostly p), and 3% on the half of the atoms that is furthest from the defect.", "bonds_and_near_distances_that_change_most_Å_from_+1_to_0": ["In2–O10 2.294 → 2.111", "In3–O10 2.171 → 2.042", "In1–O10 2.176 → 2.062", "O8–O3 4.118 → 4.214", "In1–O11 2.138 → 2.225", "O3–O10 3.056 → 3.142", "O8–O1 3.911 → 3.988", "In2–O13 2.128 → 2.195", "In3–O12 2.175 → 2.237"], "shortest_distances_between_a_vacancy's_neighbours_Å": ["O–O 1.30 → 1.30 (2.96 in the perfect crystal)", "O–O 3.05 → 3.07 (2.83 in the perfect crystal)", "O–O 3.09 → 3.09 (2.81 in the perfect crystal)", "O–O 3.06 → 3.14 (2.83 in the perfect crystal)", "O–O 3.14 → 3.15 (2.81 in the perfect crystal)", "O–O 3.19 → 3.22 (2.81 in the perfect crystal)"], "columns": "atom | place at x = 0, in Å from the defect's middle | move to x = 1, in Å | moments at x = 0 and 1, in μB | Bader charges likewise", "nearest_atoms": ["Ga1 | 0.10 -1.15 1.32 | 0.01 -0.01 0.00 | 0.00 0.00 | 1.97 1.97", "O1 | 1.65 0.78 -0.87 | 0.02 -0.02 -0.01 | 0.48 0.48 | -0.38 -0.38", "O2 | -0.81 -2.58 2.19 | 0.00 -0.01 0.00 | 0.00 0.00 | -1.33 -1.33", "O3 | -1.14 -0.45 0.08 | 0.00 -0.05 0.01 | 0.03 0.01 | -1.29 -1.30", "O4 | 1.67 1.65 -1.83 | 0.01 -0.02 -0.01 | 0.45 0.45 | -0.41 -0.41", "O5 | 1.30 -2.32 0.26 | 0.01 -0.01 0.00 | 0.00 0.00 | -1.31 -1.32", "O6 | 1.64 -0.30 2.30 | 0.02 -0.03 0.00 | 0.00 0.00 | -1.31 -1.32", "O7 | -0.97 0.10 2.67 | 0.03 0.00 0.00 | 0.00 0.00 | -1.32 -1.32", "O8 | -1.30 2.69 -2.59 | -0.03 0.02 -0.06 | 0.01 0.01 | -1.28 -1.28", "O9 | -1.00 -0.31 -3.05 | 0.00 -0.01 -0.01 | 0.00 0.00 | -1.28 -1.28", "O10 | -0.99 2.58 0.49 | -0.01 0.05 -0.06 | 0.86 0.00 | -0.74 -1.28", "In1 | -2.31 0.98 1.18 | 0.12 0.11 -0.03 | 0.01 0.00 | 1.98 1.98", "In2 | -2.30 3.66 -1.05 | 0.07 -0.04 0.07 | 0.01 0.00 | 1.98 1.98", "In3 | 0.30 4.13 1.26 | -0.09 -0.09 -0.03 | 0.01 0.00 | 1.98 1.97", "O11 | -3.75 -0.22 2.20 | 0.05 0.03 -0.04 | 0.00 0.00 | -1.31 -1.31", "O12 | 1.84 4.85 -0.09 | -0.02 -0.01 0.00 | 0.00 0.00 | -1.31 -1.31", "O13 | -3.29 4.83 -2.53 | 0.02 -0.02 0.03 | 0.00 0.00 | -1.31 -1.31"]}, "curves_in_HSE06": {"columns": "x | Q in u½Å | the cell's energy in eV above its own minimum, of Ga_In–v_In(+1) | of Ga_In–v_In(0). Brackets mark a point that the curve leaves out, as one charge's electrons are changing their state there or before it, and a dash one that wasn't obtained.", "points": ["-1.92 | -5.65 | 2.590 | –", "-1.39 | -4.09 | 1.391 | –", "-0.90 | -2.65 | 0.594 | (2.788)", "-0.43 | -1.27 | 0.139 | 1.742", "0.00 | 0.00 | 0.000 | 0.889", "0.25 | 0.74 | 0.047 | 0.514", "0.50 | 1.47 | 0.185 | 0.234", "0.75 | 2.21 | 0.398 | 0.060", "1.00 | 2.94 | (0.584) | 0.000", "1.38 | 4.07 | (0.782) | 0.152", "1.76 | 5.17 | (1.261) | 0.617", "2.12 | 6.24 | (2.071) | 1.419", "2.49 | 7.33 | – | 2.623"]}, "host_crystal": {"primitive_cell_Å": ["5.0785 5.0785 5.0785", "5.0785 -5.0785 -5.0785", "-5.0785 5.0785 -5.0785"], "supercell_matrix": [[-1, 1, 0], [-1, -1, -2], [-1, -2, -1]], "nearest_image_Å": 14.4, "means_over_directions_in_r²SCAN": {"optical_permittivity": 4.31, "static_permittivity": 10.5, "mean_longitudinal_optical_phonon_meV": 70}, "masses_of_one_band_and_valley_in_HSE06": {"electron": {"density_of_states": 0.22, "harmonic_mean": 0.22}, "hole": {"density_of_states": 5.0, "harmonic_mean": 4.4}}}, "notes_on_the_results": {"notes_with_values_in_HSE06_unless_they_name_another_method": ["The search for starts, in HSE06 or r²SCAN, met a state well under its own lowest Ga_In–v_In(+1), at this charge or another, in which the host had rearranged further or another defect had formed. That state wasn't taken as a start.", "In HSE06 the carrier changes its orbital on the defect between the minima. The curves keep to one orbital, so barriers beyond that change are less sure."]}, "run_times": ["HSE06 relaxation and search for lower electronic states in our DFT code, 3 runs (159 atoms): 31 to 42 s each on one H100.", "HSE06 in our DFT code: both charges' relaxations, the points of both curves, and the searches for lower electronic states (159 atoms): 283 s on one H100.", "HSE06 relaxation of the perfect supercell, and band edges in the primitive cell, in our DFT code (160 atoms): 18 s on one H200.", "HSE06 electron–phonon couplings with the band edges in our DFT code (159 atoms): 318 s on one H100.", "DD-r²SCAN in our DFT code: both charges' relaxations, the points of both curves, and the searches for lower electronic states (159 atoms): 430 s on one H100.", "DD-r²SCAN relaxation of the perfect supercell, and band edges in the primitive cell, in our DFT code (160 atoms): 17 s on one H100.", "HISS in our DFT code: both charges' relaxations, the points of both curves, and the searches for lower electronic states (159 atoms): 437 s on one H100.", "HISS relaxation of the perfect supercell, and band edges in the primitive cell, in our DFT code (160 atoms): 38 s on one H200.", "r²SCAN in our DFT code: both charges' relaxations, the points of both curves, and the searches for lower electronic states (159 atoms): 1,565 s on 32 vCPUs (AMD EPYC 9755).", "r²SCAN relaxation of the perfect supercell, and band edges in the primitive cell, in our DFT code (160 atoms): 28 s on 32 vCPUs (AMD EPYC)."]}